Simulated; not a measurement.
{"formula": "C12H13IN2O4", "space_group": "P2_1", "property": "electric field gradients and quadrupole couplings", "method": {"name": "r²SCAN+rVV10", "program": "dft", "known_error": "In our tests on 74 crystals, 83 quadrupole couplings of various elements lay typically 10% from the measured ones, and within 25% four times in five, though small ones can be far off."}, "notes": ["The gradients are for atoms at rest. Vzz is the tensor's principal value of largest size. A coupling is the size of eQVzz/h, for the isotope's tabulated quadrupole moment Q (Stone, IAEA, INDC(NDS)-0833, 2021). A site's number counts its element's sites in the structure's order.", "Spin–orbit coupling is left out, which can move the gradients at and beside I. In our tests it moved some heavy elements' by next to nothing, and Bi's in Bi₂Se₃ by over half.", "Our tests had no ²H, and no ¹⁴N in a molecule. Where water or a CH₃, NH₃ or NH₄ group turns, a measured coupling is an average, and can be far smaller.", "The remaining notes are on the crystal's structure and ground state.", "In a crystal of molecules, the gap in r²SCAN+rVV10 was typically 35 to 45% narrower than by G₀W₀ in our tests."], "caution": "Some of these results are doubtful; see the notes after them.", "values": {"sites": {"C1": {"Vzz_1e21_V_per_m2": 1.29, "asymmetry": 0.53}, "C2": {"Vzz_1e21_V_per_m2": -3.14, "asymmetry": 0.78}, "C3": {"Vzz_1e21_V_per_m2": -3.47, "asymmetry": 0.25}, "C4": {"Vzz_1e21_V_per_m2": 2.11, "asymmetry": 0.17}, "C5": {"Vzz_1e21_V_per_m2": -3.39, "asymmetry": 0.77}, "C6": {"Vzz_1e21_V_per_m2": 1.75, "asymmetry": 0.43}, "C7": {"Vzz_1e21_V_per_m2": 2.81, "asymmetry": 0.07}, "C8": {"Vzz_1e21_V_per_m2": 1.75, "asymmetry": 0.41}, "C9": {"Vzz_1e21_V_per_m2": 3.59, "asymmetry": 0.35}, "C10": {"Vzz_1e21_V_per_m2": 3.66, "asymmetry": 0.59}, "C11": {"Vzz_1e21_V_per_m2": 3.01, "asymmetry": 0.19}, "C12": {"Vzz_1e21_V_per_m2": -2.77, "asymmetry": 0.95}, "H1": {"Vzz_1e21_V_per_m2": 2.92, "asymmetry": 0.08, "isotope": "2H", "quadrupole_coupling_size_MHz": 0.202, "highest_NQR_line_MHz": 0.156}, "H2": {"Vzz_1e21_V_per_m2": 2.78, "asymmetry": 0.08, "isotope": "2H", "quadrupole_coupling_size_MHz": 0.192, "highest_NQR_line_MHz": 0.148}, "H3": {"Vzz_1e21_V_per_m2": 3.46, "asymmetry": 0.12, "isotope": "2H", "quadrupole_coupling_size_MHz": 0.239, "highest_NQR_line_MHz": 0.186}, "H4": {"Vzz_1e21_V_per_m2": 2.87, "asymmetry": 0.05, "isotope": "2H", "quadrupole_coupling_size_MHz": 0.198, "highest_NQR_line_MHz": 0.151}, "H5": {"Vzz_1e21_V_per_m2": 2.7, "asymmetry": 0.08, "isotope": "2H", "quadrupole_coupling_size_MHz": 0.187, "highest_NQR_line_MHz": 0.144}, "H6": {"Vzz_1e21_V_per_m2": 2.85, "asymmetry": 0.09, "isotope": "2H", "quadrupole_coupling_size_MHz": 0.197, "highest_NQR_line_MHz": 0.152}, "H7": {"Vzz_1e21_V_per_m2": 2.83, "asymmetry": 0.09, "isotope": "2H", "quadrupole_coupling_size_MHz": 0.196, "highest_NQR_line_MHz": 0.151}, "H8": {"Vzz_1e21_V_per_m2": 2.3, "asymmetry": 0.21, "isotope": "2H", "quadrupole_coupling_size_MHz": 0.159, "highest_NQR_line_MHz": 0.128}, "H9": {"Vzz_1e21_V_per_m2": 2.24, "asymmetry": 0.23, "isotope": "2H", "quadrupole_coupling_size_MHz": 0.155, "highest_NQR_line_MHz": 0.125}, "H10": {"Vzz_1e21_V_per_m2": 2.84, "asymmetry": 0.07, "isotope": "2H", "quadrupole_coupling_size_MHz": 0.196, "highest_NQR_line_MHz": 0.151}, "H11": {"Vzz_1e21_V_per_m2": 3.22, "asymmetry": 0.13, "isotope": "2H", "quadrupole_coupling_size_MHz": 0.222, "highest_NQR_line_MHz": 0.174}, "H12": {"Vzz_1e21_V_per_m2": 2.73, "asymmetry": 0.21, "isotope": "2H", "quadrupole_coupling_size_MHz": 0.189, "highest_NQR_line_MHz": 0.151}, "H13": {"Vzz_1e21_V_per_m2": 3.48, "asymmetry": 0.16, "isotope": "2H", "quadrupole_coupling_size_MHz": 0.241, "highest_NQR_line_MHz": 0.19}, "O1": {"Vzz_1e21_V_per_m2": -12.8, "asymmetry": 0.59, "isotope": "17O", "quadrupole_coupling_size_MHz": 7.9, "highest_NQR_line_MHz": 2.23}, "O2": {"Vzz_1e21_V_per_m2": 13.4, "asymmetry": 0.59, "isotope": "17O", "quadrupole_coupling_size_MHz": 8.28, "highest_NQR_line_MHz": 2.34}, "O3": {"Vzz_1e21_V_per_m2": -12.6, "asymmetry": 0.86, "isotope": "17O", "quadrupole_coupling_size_MHz": 7.8, "highest_NQR_line_MHz": 2.11}, "O4": {"Vzz_1e21_V_per_m2": -10.6, "asymmetry": 0.9, "isotope": "17O", "quadrupole_coupling_size_MHz": 6.57, "highest_NQR_line_MHz": 1.76}, "N1": {"Vzz_1e21_V_per_m2": 3.15, "asymmetry": 0.88, "isotope": "14N", "quadrupole_coupling_size_MHz": 1.56, "highest_NQR_line_MHz": 1.51}, "N2": {"Vzz_1e21_V_per_m2": -6.39, "asymmetry": 0.45, "isotope": "14N", "quadrupole_coupling_size_MHz": 3.16, "highest_NQR_line_MHz": 2.73}, "I": {"Vzz_1e21_V_per_m2": 105, "asymmetry": 0.03, "Vzz_axis": "towards a neighbouring C", "isotope": "127I", "quadrupole_coupling_size_MHz": 1743, "highest_NQR_line_MHz": 523}}}, "structure": {"cell": {"a": 4.416, "b": 17.842, "c": 8.278, "beta": 93.54}, "sites": [["C", "2a", 0.0294, 0, 0.0726], ["C", "2a", 0.0706, 0.3759, 0.472], ["C", "2a", 0.084, 0.0697, 0.1489], ["C", "2a", 0.0651, 0.6338, 0.9113], ["C", "2a", 0.1004, 0.2755, 0.6552], ["C", "2a", 0.1166, 0.7369, 0.4348], ["C", "2a", 0.1757, 0.4962, 0.0626], ["C", "2a", 0.1477, 0.8405, 0.6237], ["C", "2a", 0.2029, 0.9322, 0.1275], ["C", "2a", 0.2512, 0.7685, 0.579], ["C", "2a", 0.2685, 0.6292, 0.0449], ["C", "2a", 0.3223, 0.5601, 0.1199], ["H", "2a", 0.0181, 0.6872, 0.8534], ["H", "2a", 0.158, 0.4308, 0.444], ["H", "2a", 0.1718, 0.3243, 0.0066], ["H", "2a", 0.2114, 0.4425, 0.1219], ["H", "2a", 0.2063, 0.2544, 0.7676], ["H", "2a", 0.1845, 0.6818, 0.3961], ["H", "2a", 0.2391, 0.8672, 0.7338], ["H", "2a", 0.3589, 0.3734, 0.6767], ["H", "2a", 0.3698, 0.0239, 0.2924], ["H", "2a", 0.3845, 0.6795, 0.0887], ["H", "2a", 0.5235, 0.3223, -0.0101], ["H", "2a", 0.4537, 0.2554, 0.2223], ["H", "2a", 0.4776, 0.1793, 0.355], ["O", "2a", 0.1636, 0.8718, 0.051], ["O", "2a", 0.2818, 0.0761, 0.2782], ["O", "2a", 0.3523, 0.293, 0.0274], ["O", "2a", 0.3912, 0.9396, 0.2497], ["N", "2a", 0.192, 0.3439, 0.6088], ["N", "2a", 0.4669, 0.733, 0.6687], ["I", "2a", 0.4028, 0.0557, 0.6638]], "relaxed_in": "r²SCAN+rVV10", "starting_structure": "a measured one from the Crystallography Open Database"}, "ground_state": {"method": "r²SCAN+rVV10", "program": "dft", "energy_above_hull_meV_per_atom": 196, "magnetic_order": "none"}, "notes_on_the_results": {"notes": ["Among the atoms of I, Vzz lies along 2 different directions.", "By Löwdin's projections, I's p orbital along the axis of Vzz holds 1.12 electrons, and the two across it 1.94 each on average. These counts move charge from anions to cations, so they compare only between sites with like neighbours, and to about 0.03 electron. In our tests such counts followed large changes of a gradient, but not always those of about 10%.", "Where the asymmetry is near 1, Vzz's sign and axis say little."]}, "run_times": {"this_property": ["r²SCAN+rVV10 single point with electric field gradients (64 atoms, 72 k-points): 53 s on 16 vCPUs (Intel Xeon).", "r²SCAN+rVV10 single point (64 atoms, 72 k-points): 1.9 min on 16 vCPUs (Intel Xeon).", "Together these used 44 vCPU-minutes."]}}